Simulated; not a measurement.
{"formula": "CoTaS4", "space_group": "Pmn2_1", "property": "electric field gradients and quadrupole couplings", "method": {"name": "r²SCAN+rVV10", "program": "dft", "known_error": "In our tests on 74 crystals, 83 quadrupole couplings of various elements lay typically 10% from the measured ones, and within 25% four times in five, though small ones can be far off."}, "notes": ["The gradients are for atoms at rest. Vzz is the tensor's principal value of largest size. A coupling is the size of eQVzz/h, for the isotope's tabulated quadrupole moment Q (Stone, IAEA, INDC(NDS)-0833, 2021). A site's number counts its element's sites in the structure's order.", "Spin–orbit coupling is left out, which can move the gradients at and beside Ta. In our tests it moved some heavy elements' by next to nothing, and Bi's in Bi₂Se₃ by over half."], "caution": "The crystal's structure or ground state is in some doubt; see the notes after the results.", "values": {"sites": {"Co1": {"Vzz_1e21_V_per_m2": -1.03, "asymmetry": 0.02, "Vzz_axis": "at 68° to its shortest bond (to S)", "isotope": "59Co", "quadrupole_coupling_size_MHz": 10.5, "highest_NQR_line_MHz": 2.25}, "Co2": {"Vzz_1e21_V_per_m2": -1.16, "asymmetry": 0.06, "Vzz_axis": "along c", "isotope": "59Co", "quadrupole_coupling_size_MHz": 11.8, "highest_NQR_line_MHz": 2.52}, "Ta1": {"Vzz_1e21_V_per_m2": -12.5, "asymmetry": 0.25, "isotope": "181Ta", "quadrupole_coupling_size_MHz": 956, "highest_NQR_line_MHz": 204}, "Ta2": {"Vzz_1e21_V_per_m2": -12.9, "asymmetry": 0.31, "isotope": "181Ta", "quadrupole_coupling_size_MHz": 990, "highest_NQR_line_MHz": 210}, "S1": {"Vzz_1e21_V_per_m2": -5.65, "asymmetry": 0.07, "isotope": "33S", "quadrupole_coupling_size_MHz": 9.49, "highest_NQR_line_MHz": 4.75}, "S2": {"Vzz_1e21_V_per_m2": 6.66, "asymmetry": 0.09, "isotope": "33S", "quadrupole_coupling_size_MHz": 11.2, "highest_NQR_line_MHz": 5.6}, "S3": {"Vzz_1e21_V_per_m2": -2.03, "asymmetry": 0.33, "isotope": "33S", "quadrupole_coupling_size_MHz": 3.41, "highest_NQR_line_MHz": 1.73}, "S4": {"Vzz_1e21_V_per_m2": 6.49, "asymmetry": 0.12, "isotope": "33S", "quadrupole_coupling_size_MHz": 10.9, "highest_NQR_line_MHz": 5.46}, "S5": {"Vzz_1e21_V_per_m2": -2.15, "asymmetry": 0.18, "isotope": "33S", "quadrupole_coupling_size_MHz": 3.6, "highest_NQR_line_MHz": 1.81}, "S6": {"Vzz_1e21_V_per_m2": -9.59, "asymmetry": 0.2, "isotope": "33S", "quadrupole_coupling_size_MHz": 16.1, "highest_NQR_line_MHz": 8.09}, "S7": {"Vzz_1e21_V_per_m2": -5.62, "asymmetry": 0.06, "isotope": "33S", "quadrupole_coupling_size_MHz": 9.44, "highest_NQR_line_MHz": 4.72}, "S8": {"Vzz_1e21_V_per_m2": -9.4, "asymmetry": 0.21, "isotope": "33S", "quadrupole_coupling_size_MHz": 15.8, "highest_NQR_line_MHz": 7.94}}}, "structure": {"cell": {"a": 3.354, "b": 11.272, "c": 11.67}, "sites": [["Co", "2a", 0, 0.03, 0], ["Co", "2a", 0, 0.2285, 0.494], ["Ta", "2a", 0, 0.5557, 0.9906], ["Ta", "2a", 0, 0.7549, 0.503], ["S", "2a", 0, 0.0558, 0.4016], ["S", "2a", 0, 0.181, 0.8676], ["S", "2a", 0, 0.3563, 0.1136], ["S", "2a", 0, 0.3797, 0.6258], ["S", "2a", 0, 0.555, 0.3807], ["S", "2a", 0, 0.7139, 0.8671], ["S", "2a", 0, 0.8574, 0.0923], ["S", "2a", 0, 0.9127, 0.6273]], "relaxed_in": "r²SCAN+rVV10", "starting_structure": "a guess, made by putting other elements into another crystal's structure, and relaxing or resizing it with learned potentials"}, "ground_state": {"method": "r²SCAN+rVV10", "program": "dft", "energy_above_hull_meV_per_atom": 0, "magnetic_order": "none"}, "notes_on_the_results": {"notes": ["By Löwdin's projections, Co1's d orbitals hold 7.77 electrons, and dxy + dx²−y² − (dxz + dyz)/2 − dz² is −0.04, with z along the axis of Vzz; Co2's d orbitals hold 7.77 electrons, and dxy + dx²−y² − (dxz + dyz)/2 − dz² is −0.04, with z along the axis of Vzz. These counts move charge from anions to cations, so they compare only between sites with like neighbours, and to about 0.03 electron. A positive imbalance makes Vzz more positive, but uneven p orbitals, which aren't counted, often outweigh it.", "The remaining notes are on the crystal's structure and ground state.", "In r²SCAN+rVV10, a gap as narrow as this crystal's is often half the real one, or less."]}, "run_times": {"this_property": ["r²SCAN+rVV10 single point with electric field gradients (24 atoms, 108 k-points): 30 s on 16 vCPUs (AMD EPYC).", "r²SCAN+rVV10 single point (24 atoms, 108 k-points): 38 s on 16 vCPUs (AMD EPYC).", "Together these used 18 vCPU-minutes."]}}